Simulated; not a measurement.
{"material": "amorphous SiO₂/largely crystalline HfO₂ with an oxide layer of 75% Lu and 25% Pm", "family": "dipole layers between amorphous silica and largely crystalline hafnia", "design": {"dopant": "Pm", "codopant": "Lu", "share": 75}, "added_cations_1e14_per_cm2": {"Lu": 5.44, "Pm": 1.81}, "method": "Learned potentials made this structure. NEP89 quenched the two films, and PET-MAD relaxed them, and then, with every mass set to 25 u, melted the middle of the stack at 5000 K, held it at 3200 K for 4.5 ps, cooled it to 1400 K in 9 ps and then to 100 K, and relaxed it. r²SCAN in our DFT code at 500 eV (PAW, Γ point, dipole correction) then relaxed it for up to 12 steps, towards 0.12 eV/Å. Atoms tagged 0 stayed where the potentials put them, and those tagged 2 moved as one body. The undoped stacks' and crystalline oxides' values were calculated beforehand in our DFT code, with the same PAW files. A threshold shift is the vacuum step of a blank, which is the same stack with a layer of HfO₂, less this stack's. The learned potential is poor for open 4f shells, so it melted La in place of Pm, and only the DFT relaxation tells the two apart. There Pm is trivalent, with its 4f electrons held in the core, so their levels are left out of the gap.", "check_against_measurements": "This method missed its check: for six elements, differences between mean shifts were 0.32 V off, where 0.25 was allowed and predicting no change gives 0.44. That supports a large change's direction, and not its size. The other quantities are unchecked. No measured shift was compared for Lu. No measured shift was compared for Pm.", "limits": "There is no silicon channel, gate metal or fixed charge, and the layer was put at the interface by hand. The potentials have no explicit long-range electrostatics. PET-MAD's energies favour large dipoles more than r²SCAN's do, so it probably exaggerates differences between layers. The slab's free faces can set its gap. The melt's height is fixed by an assumed volume for each oxide, which the added thickness mostly repeats.", "note": "This is one small glass. Its step scatters from glass to glass by 0.6 to 1.2 V, depending on the layer, so only the mean of many is a prediction. A state's shares are as our DFT code divides it among the atoms, and another division would give other shares.", "caution": "Some of these results are doubtful; see the notes after them.", "zero_of_the_shifts": "The blank only adds HfO₂ to HfO₂, which should shift nothing, yet its vacuum step lies 0.26 ± 0.05 V from that of the stack with no layer, for an unknown cause. So the zero of these shifts is unsure by about that much, and those from the blank were mostly more negative than the measured ones.", "threshold_shift_of_all_cells_V": {"mean": -0.288, "standard_error": 0.068, "cells": 128, "mean_from_the_stack_with_no_layer": -0.024}, "r2SCAN": {"vacuum_step_hafnia_less_silica_eV": -1.403, "slab_gap_eV": 3.843, "highest_filled_state_shares": {"Si": 0.01, "O": 0.91, "Hf": 0.02, "Lu": 0.06, "Pm": 0.0}, "lowest_empty_state_shares": {"Si": 0.0, "O": 0.39, "Hf": 0.6, "Lu": 0.0, "Pm": 0.01}, "threshold_shift_V": 0.136, "largest_force_left_eV_per_angstrom": 0.062, "dopants": {"Lu": {"effective_coordination_number": 5.65, "oxygen_bond_angstrom": 2.234, "share_of_its_oxygens_on_Si": 0.54, "share_of_its_oxygens_on_Hf": 0.57}, "Pm": {"effective_coordination_number": 5.28, "oxygen_bond_angstrom": 2.398, "share_of_its_oxygens_on_Si": 0.42, "share_of_its_oxygens_on_Hf": 0.58}}, "Si_O_Si_bridges": 41, "oxygens_on_one_Si": 14, "O_O_bonds": 0}, "structure_from_the_learned_potentials": {"cell_angstrom": [10.5, 10.5, 29.0], "elements": "Si O Si O O O O O O Si O O Si O O O Si O O O Si O O O Si O O O O O Si O Si Si Si Si Si Si O O O O O Si Si O O O Si O O Si O Si Si O O Si O Si O O O O Si O O O O O Si O O O O Hf O O O O Hf O O Hf O Hf Hf O O O O O Hf O Hf O Hf O Hf Hf Hf O Hf O Hf O Hf O Hf O O Hf O O Hf O Hf O O O O O O Hf Hf Hf Hf O O O O Hf O O O O O O O O O Hf O O O Lu O O Pm O Lu O Lu Lu O O Pm O Lu O O O O Lu", "tags": "11010110011110111000000011111010111100011100100100101001100110111001000112222112122212121111211211121212221122211211221112111221122222221111221211111111111111111111", "positions_angstrom": [[6.023, 3.857, 11.743], [8.359, 10.466, 12.311], [9.562, 9.841, 6.455], [1.918, 4.783, 11.729], [8.583, 8.67, 5.847], [4.807, 4.103, 15.298], [1.427, 2.031, 15.196], [3.155, 3.699, 8.01], [9.185, 4.072, 5.75], [3.39, 5.337, 11.371], [6.547, 2.825, 12.82], [10.043, 10.056, 10.376], [6.478, 8.344, 9.44], [2.905, 9.26, 7.743], [3.789, 10.43, 10.416], [6.286, 3.333, 10.208], [3.395, 9.254, 9.308], [1.441, 1.63, 7.446], [7.373, 2.01, 5.93], [2.531, 6.176, 7.46], [7.741, 3.559, 6.381], [5.068, 5.57, 7.74], [2.299, 7.861, 5.52], [6.284, 1.317, 8.201], [8.489, 0.025, 10.652], [1.406, 2.965, 9.783], [6.644, 7.05, 10.373], [4.411, 4.169, 11.883], [3.831, 9.139, 12.878], [8.574, 0.166, 7.472], [3.369, 10.499, 12.025], [7.752, 3.458, 8.037], [3.819, 7.618, 13.457], [7.129, 2.415, 9.16], [8.233, 3.242, 15.408], [7.67, 9.407, 13.42], [7.122, 0.737, 6.945], [2.515, 6.272, 5.843], [0.587, 4.054, 7.466], [1.697, 0.006, 11.926], [7.089, 2.222, 15.926], [3.538, 5.644, 9.823], [2.121, 0.061, 5.542], [1.067, 1.28, 5.877], [7.307, 6.848, 11.825], [4.037, 5.784, 5.366], [10.129, 0.573, 5.543], [3.707, 6.687, 12.141], [3.575, 5.255, 8.294], [0.416, 9.106, 6.967], [9.215, 2.705, 14.259], [7.108, 8.424, 6.546], [6.773, 5.285, 12.154], [5.492, 5.781, 6.18], [1.964, 9.177, 6.417], [4.874, 8.528, 9.188], [1.992, 8.719, 9.99], [1.657, 3.068, 8.182], [7.347, 8.009, 8.106], [0.924, 3.505, 11.25], [7.276, 9.587, 10.12], [6.373, 9.893, 6.387], [3.068, 9.08, 16.923], [3.965, 1.23, 12.841], [0.89, 9.328, 11.042], [0.985, 2.749, 5.168], [1.237, 5.369, 5.294], [8.189, 1.517, 10.048], [6.233, 7.219, 5.914], [6.572, 4.59, 5.854], [0.334, 4.105, 5.865], [8.846, 6.672, 12.1], [1.075, 9.995, 14.853], [2.3, 8.123, 22.012], [0.537, 3.189, 23.827], [4.049, 7.009, 22.298], [5.795, 5.602, 21.813], [7.65, 4.723, 14.909], [4.017, 1.67, 20.244], [7.554, 0.382, 23.763], [5.554, 0.464, 19.67], [4.045, 3.193, 23.825], [0.544, 0.38, 23.769], [4.043, 1.758, 22.3], [0.47, 1.544, 20.191], [0.549, 7.006, 22.305], [0.235, 7.902, 18.505], [7.541, 3.192, 23.823], [9.459, 6.304, 18.22], [9.007, 9.016, 18.629], [8.845, 1.089, 17.866], [7.719, 3.959, 19.613], [9.292, 4.342, 23.4], [6.874, 8.178, 12.698], [5.863, 5.791, 15.77], [2.288, 0.346, 21.815], [9.452, 0.28, 19.572], [9.908, 3.927, 11.291], [7.543, 2.612, 18.088], [2.291, 4.341, 23.4], [2.256, 0.676, 19.66], [5.793, 2.873, 22.005], [2.427, 0.438, 16.098], [4.042, 5.633, 23.766], [0.539, 1.755, 22.298], [4.056, 8.441, 23.826], [4.206, 8.283, 18.439], [0.458, 6.849, 20.243], [5.794, 4.343, 23.394], [7.549, 8.442, 23.824], [5.8, 8.126, 22.003], [2.515, 6.81, 16.342], [0.64, 4.338, 19.546], [9.292, 5.602, 21.819], [2.26, 5.398, 19.722], [7.439, 7.086, 16.246], [9.302, 9.594, 23.396], [9.303, 8.123, 22.011], [4.404, 6.847, 20.003], [0.869, 9.736, 19.167], [7.522, 1.203, 20.06], [0.554, 8.438, 23.832], [5.915, 9.395, 18.324], [5.902, 5.373, 19.617], [9.326, 5.206, 19.811], [7.545, 1.758, 22.294], [5.802, 9.591, 23.395], [7.468, 6.513, 20.146], [2.449, 4.868, 16.335], [5.797, 0.349, 21.813], [7.54, 5.634, 23.772], [7.549, 7.009, 22.299], [4.046, 0.382, 23.768], [2.29, 2.87, 22.015], [9.298, 0.348, 21.808], [2.286, 5.597, 21.817], [2.493, 1.464, 17.852], [5.688, 1.841, 18.194], [3.771, 9.739, 19.725], [4.998, 7.02, 14.392], [0.543, 5.63, 23.777], [2.301, 9.591, 23.4], [6.098, 4.625, 17.676], [9.291, 2.876, 22.006], [4.536, 6.774, 17.04], [9.018, 4.767, 12.956], [8.87, 8.977, 14.436], [0.501, 7.469, 16.478], [7.677, 9.358, 16.652], [8.895, 3.738, 16.849], [0.283, 7.946, 14.086], [1.236, 2.536, 12.516], [5.63, 1.564, 14.239], [9.219, 5.864, 16.178], [4.023, 1.535, 15.657], [2.243, 7.008, 18.43], [2.655, 3.614, 14.231], [6.652, 10.2, 14.404], [0.217, 1.141, 13.744], [2.464, 7.362, 14.368], [0.507, 8.232, 12.093], [3.891, 4.368, 19.232], [10.279, 5.801, 14.353], [4.193, 3.242, 17.301]]}, "structure_after_r2SCAN": {"cell_angstrom": [10.5, 10.5, 29.0], "elements": "Si O Si O O O O O O Si O O Si O O O Si O O O Si O O O Si O O O O O Si O Si Si Si Si Si Si O O O O O Si Si O O O Si O O Si O Si Si O O Si O Si O O O O Si O O O O O Si O O O O Hf O O O O Hf O O Hf O Hf Hf O O O O O Hf O Hf O Hf O Hf Hf Hf O Hf O Hf O Hf O Hf O O Hf O O Hf O Hf O O O O O O Hf Hf Hf Hf O O O O Hf O O O O O O O O O Hf O O O Lu O O Pm O Lu O Lu Lu O O Pm O Lu O O O O Lu", "tags": "11010110011110111000000011111010111100011100100100101001100110111001000112222112122212121111211211121212221122211211221112111221122222221111221211111111111111111111", "positions_angstrom": [[5.828, 3.765, 11.646], [8.24, 10.323, 12.27], [9.562, 9.841, 6.455], [1.771, 4.619, 11.759], [8.583, 8.67, 5.847], [4.469, 3.666, 14.955], [1.144, 1.647, 14.918], [3.155, 3.699, 8.01], [9.185, 4.072, 5.75], [3.202, 5.262, 11.347], [6.342, 2.656, 12.648], [9.854, 9.967, 10.241], [6.427, 8.256, 9.428], [2.905, 9.26, 7.743], [3.66, 10.244, 10.478], [6.14, 3.333, 10.1], [3.315, 9.115, 9.316], [1.441, 1.63, 7.446], [7.373, 2.01, 5.93], [2.531, 6.176, 7.46], [7.741, 3.559, 6.381], [5.068, 5.57, 7.74], [2.299, 7.861, 5.52], [6.284, 1.317, 8.201], [8.334, -0.028, 10.596], [1.331, 2.934, 9.756], [6.785, 6.961, 10.314], [4.236, 4.103, 11.829], [3.488, 9.072, 12.99], [8.574, 0.166, 7.472], [3.078, 10.375, 12.019], [7.752, 3.458, 8.037], [3.47, 7.48, 13.404], [7.087, 2.425, 9.143], [7.89, 2.917, 15.302], [7.391, 9.311, 13.339], [7.122, 0.737, 6.945], [2.515, 6.272, 5.843], [0.587, 4.054, 7.466], [1.426, -0.14, 11.815], [6.694, 1.945, 15.786], [3.402, 5.593, 9.815], [2.121, 0.061, 5.542], [1.067, 1.28, 5.877], [7.154, 6.739, 11.865], [4.037, 5.784, 5.366], [10.129, 0.573, 5.543], [3.452, 6.687, 12.0], [3.575, 5.255, 8.294], [0.416, 9.106, 6.967], [8.871, 2.371, 14.161], [7.108, 8.424, 6.546], [6.594, 5.175, 12.072], [5.492, 5.781, 6.18], [1.964, 9.177, 6.417], [4.8, 8.364, 9.223], [1.85, 8.603, 9.891], [1.657, 3.068, 8.182], [7.347, 8.009, 8.106], [0.66, 3.499, 11.123], [7.079, 9.597, 10.079], [6.373, 9.893, 6.387], [2.609, 8.622, 16.667], [3.536, 1.216, 12.762], [0.68, 9.181, 10.886], [0.985, 2.749, 5.168], [1.237, 5.369, 5.294], [8.098, 1.513, 10.089], [6.233, 7.219, 5.914], [6.572, 4.59, 5.854], [0.334, 4.105, 5.865], [8.604, 6.542, 12.482], [0.676, 9.619, 14.596], [1.762, 7.66, 21.75], [-0.0, 2.726, 23.565], [3.511, 6.546, 22.036], [5.257, 5.14, 21.551], [7.304, 4.378, 14.758], [3.479, 1.23, 19.987], [7.016, -0.081, 23.502], [5.023, 0.045, 19.401], [3.507, 2.73, 23.563], [0.006, -0.083, 23.508], [3.505, 1.295, 22.038], [-0.063, 1.111, 19.93], [0.011, 6.543, 22.043], [-0.253, 7.49, 18.262], [7.003, 2.729, 23.561], [8.925, 5.944, 18.012], [8.509, 8.612, 18.317], [8.322, 0.668, 17.63], [7.189, 3.564, 19.422], [8.754, 3.879, 23.138], [6.592, 8.113, 12.565], [5.444, 5.419, 15.577], [1.75, -0.117, 21.553], [8.935, -0.16, 19.318], [9.718, 4.128, 11.003], [7.044, 2.207, 17.903], [1.753, 3.878, 23.138], [1.726, 0.243, 19.394], [5.255, 2.411, 21.743], [2.056, 0.019, 15.827], [3.504, 5.17, 23.504], [0.001, 1.293, 22.036], [3.518, 7.978, 23.565], [3.71, 7.854, 18.189], [-0.055, 6.407, 19.991], [5.256, 3.88, 23.132], [7.011, 7.979, 23.563], [5.262, 7.663, 21.741], [2.02, 6.365, 16.094], [0.137, 3.919, 19.262], [8.754, 5.139, 21.557], [1.768, 4.972, 19.467], [6.983, 6.724, 16.035], [8.764, 9.131, 23.134], [8.765, 7.661, 21.749], [3.828, 6.397, 19.783], [0.345, 9.294, 18.962], [7.001, 0.778, 19.815], [0.016, 7.976, 23.57], [5.41, 8.986, 18.053], [5.39, 4.946, 19.381], [8.841, 4.776, 19.544], [7.007, 1.295, 22.032], [5.264, 9.128, 23.133], [6.911, 6.12, 19.891], [2.11, 4.416, 16.03], [5.259, -0.114, 21.551], [7.002, 5.171, 23.51], [7.011, 6.546, 22.037], [3.508, -0.081, 23.506], [1.752, 2.407, 21.753], [8.76, -0.114, 21.546], [1.748, 5.135, 21.555], [1.971, 0.998, 17.584], [5.19, 1.461, 17.985], [3.25, 9.311, 19.453], [4.65, 6.799, 14.277], [0.005, 5.168, 23.515], [1.763, 9.128, 23.138], [5.607, 4.216, 17.424], [8.754, 2.413, 21.744], [4.05, 6.314, 16.825], [8.776, 4.397, 12.86], [8.502, 8.766, 14.39], [0.026, 7.085, 16.247], [7.168, 8.957, 16.462], [8.503, 3.402, 16.756], [-0.181, 7.566, 13.82], [0.667, 2.441, 12.35], [5.277, 1.494, 14.125], [8.809, 5.532, 15.983], [3.701, 1.094, 15.538], [1.733, 6.566, 18.166], [2.284, 3.244, 13.951], [6.343, 10.108, 14.263], [-0.159, 0.799, 13.532], [2.077, 7.08, 14.181], [0.213, 8.059, 11.87], [3.369, 3.926, 18.969], [10.08, 5.319, 14.255], [3.703, 2.847, 17.02]]}, "notes_on_the_results": {"known_limit": "Where our DFT code holds a lanthanide's 4f shell in the core, it uses pslibrary's PAW files with an added f projector. That projector was set by agreement with VASP, so a repeat in VASP isn't wholly independent. "}, "run_times": ["melt and quench of 2 cells with the learned potential PET-MAD, 64 runs (164 atoms): 2,552 to 5,030 s each on 4 vCPUs (AMD EPYC, Intel Xeon).", "r²SCAN relaxation in our DFT code, 128 runs (164 atoms): 147 to 1,136 s each on 16 vCPUs (AMD EPYC, Intel Xeon).", "HSE06 single point in our DFT code, 4 runs (164 atoms): 464 to 1,301 s each on 16 vCPUs (AMD EPYC, Intel Xeon)."]}